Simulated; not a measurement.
{"formula": "FeCo7Ir2", "space_group": "P-1", "property": "Mössbauer parameters", "of": {"nucleus": "193Ir"}, "method": {"name": "r²SCAN", "program": "dft", "known_error": "These runs use the DFT code's usual PAW data, as the ground state did."}, "notes": ["The hyperfine field rests on the calculated magnetic order, leaves out its orbital and dipolar parts, which can be as large, and isn't given as a value. It has hardly been tested at this nucleus, and may be several times off.", "Spin–orbit coupling is left out, which can move the gradients at and beside Ir. In our tests it moved some heavy elements' by next to nothing, and Bi's in Bi₂Se₃ by over half.", "The gradients are those of the magnetic state, whose order, uneven filling of the orbitals or slight distortion can give a site a gradient or an asymmetry that the structure's symmetry forbids.", "The remaining notes are on the crystal's structure and ground state.", "r²SCAN puts the magnetic metals Cr, Fe and Co too low in energy beside many of their compounds, so one that has been made can seem unstable, most of all where that element is among its competing phases.", "r²SCAN can give a metal moments that are too large, or that the real one lacks, and can choose the wrong order."], "structure": {"cell": {"a": 4.43, "b": 4.429, "c": 6.787, "alpha": 70.94, "beta": 71.06, "gamma": 80.34}, "sites": [["Fe", "1a", 0, 0, 0], ["Co", "1h", 0.5, 0.5, 0.5], ["Co", "2i", 0.2086, 0.9974, 0.5988], ["Co", "2i", 0.3053, 0.4989, 0.8982], ["Co", "2i", 0.405, 0.9999, 0.2004], ["Ir", "2i", 0.102, 0.4967, 0.2957]], "relaxed_in": "r²SCAN", "starting_structure": "a calculated one from the Alexandria database"}, "values": {"sites": {"Ir": {"isomer_shift_mm_per_s": 0.92, "quadrupole_splitting_mm_per_s": -0.24, "Vzz_1e21_V_per_m2": -1.4, "asymmetry": 0.79, "Vzz_axis": "at 87° to its shortest bond (to Co)", "contact_hyperfine_field_T": null}}}, "ground_state": {"method": "r²SCAN", "program": "dft", "energy_above_hull_meV_per_atom": 52, "magnetic_order": "ferromagnetic"}, "notes_on_the_results": {"notes": ["The parameters are for atoms at rest. Velocities are for the γ ray of 73 keV. The splitting has the sign of eQVzz, for the ground level's tabulated quadrupole moment Q of +751 mb (Stone, IAEA, INDC(NDS)-0833, 2021).", "At Ir the calculation gives a contact hyperfine field of −81.7 T, counted as positive along the crystal's net spin moment.", "By Löwdin's projections in the DFT code, Ir's d orbitals hold 8.12 electrons, and dxy + dx²−y² − (dxz + dyz)/2 − dz² is +0.04, with z along the axis of Vzz. These counts move charge from anions to cations, so they compare only between sites with like neighbours, and to about 0.03 electron. A positive imbalance makes Vzz more positive, but uneven p orbitals, which aren't counted, often outweigh it.", "The isomer shift is against Ir metal, from the density at the nucleus by a straight line that is fitted to the measured shifts of 7 sites. So few sites make the known error itself unsure, and five of them are complex ions, which we calculated in salts of our own choice."]}, "run_times": {"this_property": ["r²SCAN single point with electric field gradients (10 atoms, 3,680 k-points, spin-polarised): 3.5 min on 60 vCPUs (Intel Xeon).", "r²SCAN single point with electric field gradients on a coarser k-mesh as a check (10 atoms, 1,764 k-points, spin-polarised): 5.3 min on 16 vCPUs (Intel Xeon).", "r²SCAN single point (10 atoms, 847 k-points, spin-polarised): 2.8 min on 16 vCPUs (AMD EPYC).", "Together these used 5.6 vCPU-hours."]}}